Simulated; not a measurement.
{"formula": "KYb3F10", "space_group": "Fm-3m", "property": "electronic permittivity and Born charges", "method": {"name": "HSE06 perturbation theory, with the ions held, on the structure from r²SCAN, in its magnetic order", "program": "dft", "known_error": "In our tests of HSE06 on 15 magnetic insulators, beside four in which it gave no value or didn't finish, the electronic permittivity was typically 6% from the measured one, and no crystal's mean error was much over 10%, except in two compounds of Eu, whose values were 20 and 51% too high."}, "notes": ["The indices and the reflectance, at normal incidence, hold well below the gap and above the vibrations, and the polarisability is by Clausius and Mossotti's relation.", "Tensors have x along a and y in the plane of a and b, and a Born tensor is that of the atom at its site's listed position, with a row for each direction of the field. An element's sites are numbered in the structure's order.", "The structure's stability wasn't tested in HSE06.", "The values leave out spin–orbit coupling.", "The remaining notes are on the crystal's structure and ground state.", "r²SCAN binds trivalent Yb too weakly, by about 0.6 eV for each Yb atom beyond its usual error, and divalent YbCl₂ by 0.4, in our tests against measurement. It also puts Yb's filled 4f levels too high, which narrows the gap of a compound of divalent Yb or closes it.", "Beside the open 4f shell of trivalent Ce, Eu or Yb, the gap in r²SCAN usually opens at the 4f levels, and was 4 to 8 times too narrow in our tests on five oxides.", "With spin–orbit coupling a gap in r²SCAN is usually too narrow, so it needn't be nearer the real one than the gap without.", "r²SCAN can choose the wrong magnetic order, or give one to a crystal that really has none."], "caution": "Some of these results are doubtful; see the notes after them.", "values": {"electronic_permittivity": 2.32, "refractive_index": 1.52, "principal_refractive_indices": [1.524, 1.524, 1.524], "birefringence": 0.0, "reflectance_below_the_gap": 0.043, "electronic_polarisability_Å3_per_formula_unit": 13.5, "electronic_permittivity_tensor": [[2.32, 0, 0], [0, 2.32, 0], [0, 0, 2.32]], "born_charges_e": [{"site": "K", "mean": 1.23}, {"site": "Yb", "mean": 3.7, "tensor": [[3.76, 0, 0], [0, 3.67, 0], [0, 0, 3.67]]}, {"site": "F1", "mean": -1.25, "tensor": [[-1.25, 0.17, 0.17], [0.17, -1.25, 0.17], [0.17, 0.17, -1.25]]}, {"site": "F2", "mean": -1.22, "tensor": [[-0.78, 0, 0], [0, -1.44, 0.63], [0, 0.63, -1.44]]}]}, "structure": {"cell": {"a": 11.385}, "sites": [["K", "8c", 0.25, 0.25, 0.25], ["Yb", "24e", 0.2597, 0, 0], ["F", "32f", 0.3877, 0.3877, 0.3877], ["F", "48h", 0, 0.1655, 0.1655]], "relaxed_in": "r²SCAN", "starting_structure": "a measured one from the Crystallography Open Database"}, "ground_state": {"method": "r²SCAN", "program": "dft", "energy_above_hull_meV_per_atom": 0, "magnetic_order": "ferromagnetic", "kind_of_order_is_decided_in_this_method": false}, "notes_on_the_results": {"notes": ["Where the gap without exact exchange is narrow or closed, as it is here, HSE06's electronic permittivity can be far off.", "The remaining notes are on the crystal's structure and ground state.", "The magnetic order is undecided, since the lowest states are too close to rank with confidence.", "The ground state's band edges weren't searched for again with spin–orbit coupling, so its gap with that may be too wide."]}, "run_times": {"this_property": ["HSE06 single point (28 atoms, 3×3×3 k-mesh, spin-polarised): 3.9 min on 16 vCPUs (Intel Xeon).", "HSE06 DFPT permittivity and Born charges with their ground state (28 atoms, 3×3×3 k-mesh, spin-polarised): 11 min on 32 vCPUs (Intel Xeon).", "Together these used 6.9 vCPU-hours."]}}